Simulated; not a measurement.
{"formula": "Cs6HCl3F2", "space_group": "C2/m", "property": "relaxed structure and formation energy", "method": {"name": "r²SCAN+rVV10", "program": "dft"}, "notes": ["A learned potential took the relaxation's first steps, and DFT finished it. No distortion of lower symmetry was looked for, except any that an order of spins or orbitals brings, so the crystal may be unstable against one.", "The hull is built from a list of measured and predicted phases of these elements, in the same method. Most of those were relaxed by a learned potential and then loosely by DFT, which in a few left the potential's cell as it was.", "A label such as Cs1 counts that element's sites, in the structure's order.", "The formation energy is relative to bcc Cs, H₂ molecules, Cl₂ molecules and F₂ molecules.", "Our list of phases has no other structure of this formula, so none was compared.", "The gap in r²SCAN+rVV10 is typically 20 to 30% too narrow, by our tests."], "values": {"formation_energy_eV_per_atom": -2.154, "energy_above_hull_meV_per_atom": 40, "cohesive_energy_eV_per_atom": 3.21, "band_gap_eV": 3.81, "gap_is_direct": false, "least_direct_gap_eV": 3.86, "density_g_per_cm3": 3.86, "volume_Å3_per_atom": 33.78, "magnetic_order": "none", "dimensions_of_bonding": 3, "is_polar": false, "nearest_neighbours_Å": {"Cs–F": 3.04, "Cs–H": 3.13, "Cs–Cl": 3.36}, "neighbours": {"Cs1": "2 F at 3.05 Å, 1 H at 3.13 Å and 3 Cl (1 at 3.36 and 2 at 3.41 Å) [CsF₂HCl₃ octahedron, angles 81 to 97°]", "Cs2": "2 F at 3.04 and 3.05 Å, 1 H at 3.14 Å and 3 Cl (1 at 3.38, 1 at 3.43 and 1 at 3.44 Å) [CsF₂HCl₃ octahedron, angles 82 to 96°]", "H": "6 Cs (2 at 3.13 and 4 at 3.14 Å)", "Cl1": "6 Cs (2 at 3.36 and 4 at 3.43 Å)", "Cl2": "6 Cs (2 at 3.38, 2 at 3.41 and 2 at 3.44 Å)", "F": "6 Cs (2 at 3.04 and 4 at 3.05 Å)"}, "lowest_mixture_of_other_formulas": [{"formula": "CsCl", "space_group": "Pm-3m", "share_of_atoms": 0.5, "formation_energy_eV_per_atom": -2.341, "structure_is_from": "the Materials Project"}, {"formula": "CsF", "space_group": "Fm-3m", "share_of_atoms": 0.333, "formation_energy_eV_per_atom": -2.919, "structure_is_from": "the Materials Project"}, {"formula": "CsH", "space_group": "Pm-3m", "share_of_atoms": 0.167, "formation_energy_eV_per_atom": -0.3, "structure_is_from": "the Materials Project"}], "energy_above_that_mixture_meV_per_atom": 40}, "structure": {"cell": {"a": 7.852, "b": 13.596, "c": 8.033, "beta": 109.01}, "sites": [["Cs", "4i", 0.2725, 0, 0.7894], ["Cs", "8j", 0.2427, 0.1715, 0.2134], ["H", "2a", 0, 0, 0], ["Cl", "2d", 0, 0.5, 0.5], ["Cl", "4h", 0, 0.1626, 0.5], ["F", "4g", 0, 0.3324, 0]], "relaxed_in": "r²SCAN+rVV10", "before_relaxation": {"source": "a calculated one from the Alexandria database", "space_group": "C2/m", "cell": {"a": 8.086, "b": 14.009, "c": 8.202, "beta": 109.19}, "sites": [["Cs", "4i", 0.2681, 0, 0.7819], ["Cs", "8j", 0.2435, 0.1706, 0.2186], ["H", "2a", 0, 0, 0], ["Cl", "2d", 0, 0.5, 0.5], ["Cl", "4h", 0, 0.1645, 0.5], ["F", "4g", 0, 0.3327, 0]]}}, "notes_on_the_results": {"notes": ["The CsH in the mixture lies 7 meV per atom below a measured form, which is in space group Fm-3m (COD 9008622).", "No moments survive from a start with parallel spins.", "The band gap is indirect, from a point near k = (0.58, 0, 0.08) to the zone-boundary point k = (0, 1, 0). The least direct gap lies at the zone-boundary point k = (0, 1, 0). Here k is in the reciprocal axes of the conventional cell."], "on_the_method": {"known_error": "On compounds with a large volume per atom in our tests, it missed measured formation enthalpies by 0.06 eV per atom and volumes by 1.7% on average. Its competing phases and elements may have used any of our builds. Put on one zero, their energies agreed within 0.13 meV per atom in nine of ten, but about one magnetic run in fifty ended in another state."}}, "run_times": {"relaxation_and_ground_state": ["The learned potential PET-MAD, first guess at the structure, which DFT may not use (12 atoms): 13 s on 4 vCPUs (AMD EPYC).", "r²SCAN+rVV10 single point (12 atoms, 3×3×3 k-mesh, spin-polarised): 10 s on 4 vCPUs (AMD EPYC).", "r²SCAN+rVV10 single point (12 atoms, 96 k-points): 4 s on 16 vCPUs (AMD EPYC).", "r²SCAN+rVV10 relaxation (12 atoms, 3×3×3 k-mesh, 5 steps): 11 s on 16 vCPUs (Intel Xeon).", "r²SCAN+rVV10 single point with band energies, 3 runs (12 atoms, 3×3×3 k-mesh): from 5 s (bands at 45 k-points) to 13 s (bands at 81 k-points) on 16 vCPUs, summing to 26 s.", "Together these used 12 vCPU-minutes."]}}